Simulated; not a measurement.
{"formula": "Ti5Co4Cu", "space_group": "P4/mmm", "property": "relaxed structure and formation energy", "method": {"name": "r²SCAN", "program": "dft", "known_error": "On magnetic metals in our tests, it missed measured formation enthalpies by 0.08 eV per atom and volumes by 2% on average. Its competing phases and elements may have used any of our builds. Put on one zero, their energies agreed within 0.13 meV per atom in nine of ten, but about one magnetic run in fifty ended in another state."}, "notes": ["A learned potential took the relaxation's first steps, and DFT finished it. No distortion of lower symmetry was looked for, except any that an order of spins or orbitals brings, so the crystal may be unstable against one.", "The hull is built from a list of measured and predicted phases of these elements, in the same method. Most of those were relaxed by a learned potential and then loosely by DFT, which in a few left the potential's cell as it was.", "In our tests the cohesive energies of 22 transition metals missed by 0.4 eV per atom on average, and a compound carries its elements' errors in proportion.", "The states at the Fermi level are averaged over about 0.1 eV.", "A label such as Ti1 counts that element's sites, in the structure's order.", "The formation energy is relative to ω-Ti (lower in r²SCAN than its usual form), ferromagnetic fcc Co (lower in r²SCAN than its usual form) and fcc Cu.", "Our list of phases has no other structure of this formula, so none was compared.", "r²SCAN puts the magnetic metals Cr, Fe and Co too low in energy beside many of their compounds, so one that has been made can seem unstable, most of all where that element is among its competing phases. In our tests, the formation energies of CoSb, Co₂P, Zr₂Co, HfCo₂, FeGe, FeSi and Cr₃Si lay about 0.1 to 0.2 eV per atom above measured ones, but those of Pt's alloys with Cr or Fe (CrPt₃, FePt, FePt₃ and Fe₃Pt) lay about as far below.", "r²SCAN can give a metal moments that are too large, or that the real one lacks, and can choose the wrong order."], "structure": {"cell": {"a": 2.999, "c": 15.065}, "sites": [["Ti", "1a", 0, 0, 0], ["Ti", "2g", 0, 0, 0.1979], ["Ti", "2g", 0, 0, 0.3956], ["Co", "2h", 0.5, 0.5, 0.0987], ["Co", "2h", 0.5, 0.5, 0.2972], ["Cu", "1d", 0.5, 0.5, 0.5]], "relaxed_in": "r²SCAN", "before_relaxation": {"source": "a calculated one from the Alexandria database", "space_group": "P4/mmm", "cell": {"a": 2.99, "c": 14.985}, "sites": [["Ti", "1a", 0, 0, 0], ["Ti", "2g", 0, 0, 0.1957], ["Ti", "2g", 0, 0, 0.3916], ["Co", "2h", 0.5, 0.5, 0.0967], ["Co", "2h", 0.5, 0.5, 0.2925], ["Cu", "1d", 0.5, 0.5, 0.5]]}}, "values": {"formation_energy_eV_per_atom": -0.333, "energy_above_hull_meV_per_atom": 22, "cohesive_energy_eV_per_atom": 4.95, "band_gap_eV": 0.0, "states_at_fermi_level_per_eV_per_atom": 0.61, "unenhanced_sommerfeld_coefficient_mJ_per_K2_per_mol_of_atoms": 1.45, "density_g_per_cm3": 6.6, "volume_Å3_per_atom": 13.55, "magnetic_order": "ferromagnetic", "kind_of_order_is_decided_in_this_method": true, "net_moment_μB_per_formula_unit": 2.6, "dimensions_of_bonding": 3, "is_polar": false, "nearest_neighbours_Å": {"Ti–Co": 2.59, "Ti–Cu": 2.64}, "neighbours": {"Ti1": "8 Co at 2.59 Å and 6 Ti (2 at 2.98 and 4 at 3.00 Å)", "Ti2": "8 Co (4 at 2.59 and 4 at 2.60 Å) and 6 Ti (2 at 2.98 and 4 at 3.00 Å)", "Ti3": "4 Co at 2.59 Å, 4 Cu at 2.64 Å and 6 Ti (1 at 2.98, 4 at 3.00 and 1 at 3.14 Å)", "Co1": "8 Ti at 2.59 Å and 6 Co (1 at 2.97, 1 at 2.99 and 4 at 3.00 Å)", "Co2": "8 Ti (4 at 2.59 and 4 at 2.60 Å), 5 Co (1 at 2.99 and 4 at 3.00 Å) and 1 Cu at 3.05 Å", "Cu": "8 Ti at 2.64 Å, 4 Cu at 3.00 Å and 2 Co at 3.05 Å"}, "lowest_mixture_of_other_formulas": [{"formula": "TiCo", "space_group": "Pm-3m", "share_of_atoms": 0.8, "formation_energy_eV_per_atom": -0.408, "structure_is_from": "the Materials Project"}, {"formula": "TiCu", "space_group": "P4/nmm", "share_of_atoms": 0.2, "formation_energy_eV_per_atom": -0.143, "structure_is_from": "the Materials Project"}], "energy_above_that_mixture_meV_per_atom": 22}, "notes_on_the_results": {"notes": ["The relaxed crystal is itself among the listed phases, one from Alexandria."]}, "run_times": {"relaxation_and_ground_state": ["The learned potential PET-OMat, first guess at the structure, which DFT may not use (10 atoms): 8 s on 4 vCPUs (Intel Xeon).", "r²SCAN single point, 2 runs (10 atoms, spin-polarised): 25 s (64 k-points) and 53 s (288 k-points, light settings) on 4 vCPUs.", "r²SCAN relaxation, 6 runs (spin-polarised): from 21 s (10 atoms, 324 k-points, 7 steps) to 2.2 min (40 atoms, 84 k-points, 6 steps) on 16 vCPUs (AMD EPYC), summing to 5.1 min.", "r²SCAN single point, 6 runs (10 atoms, light settings): from 8 s (288 k-points) to 29 s (288 k-points, spin-polarised) on 4 vCPUs, summing to 2.0 min.", "r²SCAN single point, 23 runs (spin-polarised): from 9 s (20 atoms, 144 k-points, light settings) to 48 s (40 atoms, 108 k-points, light settings) on 16 vCPUs (AMD EPYC), summing to 7.0 min.", "r²SCAN single point with band energies (10 atoms, 676 k-points, bands at 169 k-points, spin-polarised): 27 s on 16 vCPUs (AMD EPYC).", "Together these used 3.6 vCPU-hours."]}}